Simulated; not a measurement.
{"formula": "BaV2(P2O7)2", "space_group": "P-1", "property": "lattice thermal conductivity", "of": {"temperature_K": 600}, "method": {"name": "the phonons' Boltzmann equation with three-phonon, four-phonon and isotope scattering but none by spins, and wave-like tunnelling between branches, on forces from r²SCAN+U", "program": "The DFT code, phono3py 4.13 and FourPhonon 1.3, with our own scripts for the force constants", "known_error": "In our test of r²SCAN near 300 K on 44 crystals that are bonded in three dimensions, it lay typically 13% above single crystals' measured values and 50% above polycrystals', and one in ten was off by a factor of 2. None of those was a metal or a magnet, or held hydrogen."}, "notes": ["Those differ slightly, which adds to the error of any difference between the runs, and can by itself fail a check.", "The crystal is taken as perfectly ordered, and any mixing of its elements on one kind of site, as in a solid solution, would usually lower the conductivity, and greatly if their masses differ widely.", "The conductivity is a mean over directions, for the perfect lattice as it is at 0 K, whether or not that survives to this temperature.", "The force constants were fitted to the forces in 142 randomly displaced supercells, with Born charges found by perturbation theory with PBEsol+U, on the crystal as relaxed in that, with a U of 2.4 eV on V.", "The forces are those of the ferromagnetic state that was calculated, at 0 K. Heat that the spins carry is left out, and so is their scattering of phonons. That scattering would lower the lattice's part, above all where the spins are disordered. In our test at 300 K, MnF₂, MnO and MnTe, and NiO and Fe₂O₃ with a U, came out at 0.7 to 1.4 times their measured conductivities, but Cr₂O₃ at 3.4 times.", "The strongest bonds set the cubic forces' share, which says little of a loosely held atom.", "The carriers' medians are weighted by the heat that each mode carries, and that of the free path needn't be the product of the other two. These medians follow whichever modes still carry the heat, so more scattering can raise them.", "Branches are counted from the lowest at each wavevector.", "The phonons' mesh has 343 wavevectors, and a listed mode's share of the heat is that of all its equivalent wavevectors together. The modes nearest Γ also stand for the longer waves that the mesh misses, so their shares, and those of the lowest frequencies, depend on the mesh. The four-phonon rates are sampled at random, so the lifetime and share of a mode that is scattered mostly that way can be far off.", "Tunnelling between branches is in the conductivity, and is left out of the shares of the heat and of the medians.", "The grains' walls are taken to scatter every phonon. The values by axis within one grain have the bulk crystal's tunnelling.", "The heat capacity and the diffusivity too are the vibrations' alone.", "Wavevectors q are in the reciprocal axes of the conventional cell.", "The remaining notes are on the crystal's structure and ground state.", "In our tests on oxides, the gap in r²SCAN with a U missed measured ones by 0.5 eV on average, and was about as often too wide as too narrow.", "r²SCAN+U can choose the wrong magnetic order, or give one to a crystal that really has none."], "caution": "The crystal's structure or ground state is in some doubt; see the notes after the results.", "values": {"conductivity_W_per_m_K": 1.9, "conductivity_by_axis_W_per_m_K": {"a": 1.9, "b": 1.8, "c": 2.0}, "isotopically_pure_conductivity_W_per_m_K": 1.9, "conductivity_in_100_nm_grains_W_per_m_K": 1.7, "conductivity_by_axis_within_one_100_nm_grain_W_per_m_K": {"a": 1.8, "b": 1.7, "c": 1.7}, "frequency_below_which_heat_is_carried_in_100_nm_grains_cm-1": {"50%": 93, "90%": 379}, "percent_of_heat_by_the_lowest_three_branches_in_100_nm_grains": 46, "lattice_thermal_diffusivity_mm2_per_s": 0.73, "isochoric_heat_capacity_MJ_per_m3_K": 2.61, "heat_carriers": {"median_free_path_nm": 5.4, "median_speed_km_per_s": 2.6, "median_lifetime_ps": 2.3, "percent_of_heat_capacity_that_carries_half_the_heat": 1.4}, "frequency_below_which_heat_is_carried_cm-1": {"50%": 77, "90%": 349}, "percent_of_heat_by_frequency_cm-1": {"0 to 100": 59, "100 to 200": 19, "200 to 300": 9, "300 to 400": 5, "400 to 500": 1, "500 to 600": 2, "over 600": 5}, "percent_of_heat_by_branch": {"1": 13, "2": 24, "3": 16, "4": 7, "5": 4, "6": 3, "7 to 63": 33}, "modes_that_carry_the_most_heat": [{"branch": 1, "at": "q = (0, 0, 1/7)", "equivalent_wavevectors": 2, "frequency_cm-1": 19, "speed_km_per_s": 3.0, "lifetime_ps": 52, "percent_of_heat": 3.9}, {"branch": 2, "at": "q = (0, 0, 1/7)", "equivalent_wavevectors": 2, "frequency_cm-1": 21, "speed_km_per_s": 3.3, "lifetime_ps": 33, "percent_of_heat": 3.2}, {"branch": 2, "at": "q = (0, 1/7, 0)", "equivalent_wavevectors": 2, "frequency_cm-1": 28, "speed_km_per_s": 3.6, "lifetime_ps": 16, "percent_of_heat": 2.5}, {"branch": 2, "at": "q = (1/7, 0, −1/7)", "equivalent_wavevectors": 2, "frequency_cm-1": 33, "speed_km_per_s": 3.8, "lifetime_ps": 16, "percent_of_heat": 2.4}, {"branch": 3, "at": "q = (0, 0, 1/7)", "equivalent_wavevectors": 2, "frequency_cm-1": 35, "speed_km_per_s": 5.1, "lifetime_ps": 10, "percent_of_heat": 2.3}, {"branch": 1, "at": "q = (1/7, 0, 0)", "equivalent_wavevectors": 2, "frequency_cm-1": 27, "speed_km_per_s": 3.5, "lifetime_ps": 16, "percent_of_heat": 2.3}, {"branch": 1, "at": "q = (1/7, −1/7, 0)", "equivalent_wavevectors": 2, "frequency_cm-1": 29, "speed_km_per_s": 2.9, "lifetime_ps": 18, "percent_of_heat": 1.8}, {"branch": 3, "at": "q = (0, 1/7, 0)", "equivalent_wavevectors": 2, "frequency_cm-1": 51, "speed_km_per_s": 5.5, "lifetime_ps": 5.2, "percent_of_heat": 1.8}], "heat_capacity_weighted_anharmonic_linewidth_percent_of_frequency": 3.4, "cubic_forces_at_classical_thermal_displacements_percent_of_harmonic": 18, "four_phonon_percent_of_heat_carrying_phonons_scattering": 15, "tunnelling_percent_of_conductivity": 27}, "structure": {"cell": {"a": 6.158, "b": 6.31, "c": 7.912, "alpha": 96.44, "beta": 101.26, "gamma": 105.72}, "sites": [["Ba", "1a", 0, 0, 0], ["V", "2i", 0.3789, 0.6946, 0.2296], ["P", "2i", 0.1854, 0.47, 0.8096], ["P", "2i", 0.4792, 0.2468, 0.3341], ["O", "2i", 0.0628, 0.6764, 0.2612], ["O", "2i", 0.2176, 0.6462, 0.9674], ["O", "2i", 0.261, 0.601, 0.6589], ["O", "2i", 0.3108, 0.3609, 0.2429], ["O", "2i", 0.3355, 0.3144, 0.8463], ["O", "2i", 0.4327, 0.0233, 0.2175], ["O", "2i", 0.472, 0.2314, 0.521]], "relaxed_in": "r²SCAN+U (U = 1 eV on V)", "starting_structure": "a calculated one from the Materials Project"}, "ground_state": {"method": "r²SCAN+U", "program": "dft", "energy_above_hull_meV_per_atom": 0, "magnetic_order": "ferromagnetic", "kind_of_order_is_decided_in_this_method": false}, "notes_on_the_results": {"notes": ["The conductivity would be 15% higher without four-phonon scattering, and unchanged in the relaxation-time approximation.", "Our own correction for the longest sound waves, which phono3py's mesh samples poorly, gives 9% of the conductivity.", "Tunnelling isn't calculated again for the mean values without four-phonon scattering, with one isotope of each element and in grains, but is held at 0.51 W/(m K).", "By the fitted force constants, the lowest optical mode at Γ is 59 cm⁻¹, with 76% of its kinetic energy on Ba and 12% on O; and the lowest mode of the waves that double the cell, at q = (1/2, 1/2, 1/2), is 38 cm⁻¹, with 82% of its kinetic energy on Ba and 13% on O. Under 40 cm⁻¹ the fit can be off by tens of cm⁻¹, and can hide a weak instability.", "A separate calculation of its harmonic spectrum, by frozen waves, found no imaginary mode at its own wavevectors.", "The remaining notes are on the crystal's structure and ground state.", "The magnetic order is undecided, since the lowest states are too close to rank with confidence.", "The gap depends on the order: in r²SCAN+U and on the same k-points, another state, with opposed spins and no net moment, has a gap that is 0.18 eV wider."]}, "run_times": {"this_property": ["Drawing of randomly displaced supercells: 5 s on 4 vCPUs (AMD EPYC).", "r²SCAN+U single point, 144 runs (spin-polarised): from 25 s (63 atoms, 6 k-points) to 8.0 min (105 atoms, 2×2×2 k-mesh) on 16 vCPUs (AMD EPYC), summing to 4.4 h.", "r²SCAN+U single point, 2 runs (spin-polarised): 23 min (84 atoms, 2×2×2 k-mesh) and 32 min (105 atoms, 9 k-points) on 32 vCPUs.", "r²SCAN+U single point, with its SCF unconverged (84 atoms, 2×2×2 k-mesh, spin-polarised): 7.9 min on 16 vCPUs (AMD EPYC).", "PBEsol+U single point, 4 runs (21 atoms, spin-polarised): from 10 s (18 k-points, light settings) to 30 s (40 k-points) on 4 vCPUs (AMD EPYC), summing to 74 s.", "PBEsol+U single point (21 atoms, 144 k-points, spin-polarised): 32 s on 16 vCPUs (AMD EPYC).", "PBEsol+U search for the lowest filling of the orbitals, 2 runs (21 atoms, 12 k-points, spin-polarised, light settings): 13 to 79 s each on 4 vCPUs (AMD EPYC).", "PBEsol+U relaxation (21 atoms, 40 k-points, spin-polarised, 6 steps): 18 s on 16 vCPUs (AMD EPYC).", "PBEsol+U single point with band energies, 2 runs (21 atoms, 144 k-points, spin-polarised): 23 s (bands at 52 k-points) and 62 s (bands at 158 k-points) on 16 vCPUs (AMD EPYC).", "PBEsol+U DFPT permittivity and Born charges with their ground state (21 atoms, 60 k-points, 96-point k-mesh for the field's response in a reduced basis, spin-polarised): 4.1 min on 16 vCPUs (AMD EPYC).", "phono3py and FourPhonon, phonon Boltzmann transport with three-phonon scattering and randomly sampled four-phonon processes, after a fit of force constants to given forces (21 atoms, 343 three-phonon q-points): 16 min on 16 vCPUs (Intel Xeon).", "Together these used 107 vCPU-hours."]}}